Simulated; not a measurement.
{"formula": "PtSb2", "space_group": "Pa-3", "property": "relaxed structure and ground state", "method": {"name": "PBE", "program": "dft", "in_general": "The crystal is relaxed with density functional theory in a plane-wave PAW code, using PBE, a GGA functional, with spin. DFT starts from a learned potential's guess (PET-MAD or PET-OMat) where that lies near the starting structure, and from the starting structure too where the guess goes far. A few collinear magnetic orders are tried wherever a moment survives, and the relaxation keeps the starting symmetry unless such an order lowers it. All this is at 0 K, for perfectly ordered crystals, without zero-point energy, spin–orbit coupling, a Hubbard U or long-range dispersion forces."}, "structure": {"cell": {"a": 6.553}, "sites": [["Pt", "4a", 0, 0, 0], ["Sb", "8c", 0.3748, 0.3748, 0.3748]], "relaxed_in": "PBE", "starting_structure": "a measured one from the Crystallography Open Database", "before_relaxation": {"space_group": "Pa-3", "cell": {"a": 6.442}, "sites": [["Pt", "4a", 0, 0, 0], ["Sb", "8c", 0.3753, 0.3753, 0.3753]]}}, "values": {"volume_Å3_per_atom": 23.45, "density_g_per_cm3": 10.35, "formation_energy_eV_per_atom": -0.465, "band_gap_eV": 0.0, "magnetic_order": "none"}, "measured": ["Measured at an unlisted temperature: a = 6.442 Å (Zeitschrift für anorganische und allgemeine Chemie, 1994; COD 9012348). The relaxed volume is 5.3% larger. In the measured cell, the relaxed fractional coordinates put every atom within 0.01 Å of its measured place."], "notes_on_the_results": {"notes": ["Relaxed PtSb₂: space group Pa-3, 12 atoms in the primitive cell, 23.45 Å³ per atom, 10.35 g/cm³", "Neighbours: Pt has 6 Sb at 2.72 Å [octahedron, angles 85 to 95°]. Sb has 3 Pt at 2.72 Å and 1 Sb at 2.84 Å.", "Formation energy: −0.465 eV per atom, from fcc Pt (space group Fm-3m) and rhombohedral Sb (space group R-3m).", "Magnetism: no moments. No lower state came from starting with parallel spins.", "Band gap (PBE): none, as the valence and conduction bands overlap, by at least 0.28 eV. The density of states at the Fermi level, averaged over about 0.1 eV, is 0.13 per eV per atom."]}, "run_times": {"this_calculation": ["PBE single point, 5 runs (12 atoms): from 7 s to 35 s (both of those: 108 k-points, spin-polarised, light settings) on 4 vCPUs, summing to 93 s.", "PBE relaxation (12 atoms, 128 k-points, 5 steps): 72 s on 4 vCPUs (Intel Xeon).", "PBE single point with band energies, 3 runs (12 atoms, 250 k-points): from 23 s (bands at 7 k-points) to 50 s (bands at 58 k-points) on 4 vCPUs (Intel Xeon), summing to 1.9 min.", "PBE single point with band energies (12 atoms, 250 k-points, bands at 164 k-points): 31 s on 16 vCPUs (Intel Xeon).", "Together these used 27 vCPU-minutes."]}}